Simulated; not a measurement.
{"formula": "Bi2Pt2O7", "space_group": "Fd-3m", "property": "Seebeck coefficient against doping and temperature", "of": {"carriers": "holes"}, "method": {"name": "Boltzmann equation at a constant relaxation time, on r²SCAN's bands with spin–orbit coupling", "program": "The DFT code and BoltzTraP2 26.3.1", "known_error": "In our tests on 18 doped crystals with gaps under 1 eV in r²SCAN, it missed 76 measured coefficients by 24 μV/K in the median, and nine in ten by under 100."}, "notes": ["BoltzTraP2 interpolated the bands from 63 k-points that symmetry leaves distinct, and misses further points near the edges by about 3 meV.", "Each mass is that of one parabolic band with as many holes and the same conductivity or Seebeck coefficient. Those are of the holes alone, and count the undoped crystal's own among them.", "While one sign of carrier conducts, the coefficient depends on how the relaxation time changes with energy, and not on its length. The second set of values has scattering in proportion to the density of states, which in doped crystals missed measurements by more, nearly always falling short, and sometimes had the wrong sign.", "The highest power factor is sought among the dopings of 10¹⁷ to 10²¹ per cm³ that give the coefficient the carriers' own sign, and leave the Fermi level within 0.5 eV of the gap.", "Doping only moves the Fermi level in the static crystal's bands, which is crude at 10²¹ per cm³. Phonon drag and polarons are left out, and whether the crystal can be so doped or so heated isn't calculated.", "The remaining notes are on the crystal's structure and ground state.", "The ground state's two gaps alone don't show whether spin–orbit coupling has inverted the bands.", "With spin–orbit coupling a gap in r²SCAN is usually too narrow, unless the bands are inverted, so it needn't be nearer the real one than the gap without."], "caution": "Some of these results are doubtful; see the notes after them.", "values": {"net_doping_per_cm3": [1e+18, 1e+19, 1e+20, 1e+21], "seebeck_coefficient_microvolt_per_K": {"300 K": [522, 326, 148, 40], "600 K": [581, 420, 230, 83], "900 K": [255, 384, 285, 123]}, "seebeck_coefficient_with_scattering_by_density_of_states_microvolt_per_K": {"300 K": [468, 273, 104, 13], "600 K": [552, 362, 174, 30], "900 K": [417, 385, 220, 53]}, "conductivity_over_relaxation_time_1e18_per_ohm_m_s": {"300 K": [0.021, 0.21, 2.0, 16], "600 K": [0.021, 0.19, 1.9, 15], "900 K": [0.14, 0.23, 1.7, 14]}, "undoped_seebeck_coefficient_microvolt_per_K": {"600 K": 291, "900 K": 223}, "undoped_seebeck_coefficient_with_scattering_by_density_of_states_microvolt_per_K": {"600 K": 628, "900 K": 418}, "undoped_conductivity_over_relaxation_time_1e18_per_ohm_m_s": {"600 K": 0.0065, "900 K": 0.13}, "undoped_carriers_of_each_sign_per_cm3": {"600 K": 2.5e+17, "900 K": 5.6e+18}, "fermi_level_below_the_valence_band_top_eV": {"300 K": [-0.09, -0.03, 0.05, 0.24], "600 K": [-0.24, -0.12, 0.01, 0.23], "900 K": [-0.28, -0.22, -0.05, 0.2]}, "conductivity_mass_in_electron_masses": {"300 K": [1.3, 1.3, 1.4, 1.7], "600 K": [1.5, 1.5, 1.5, 1.8], "900 K": [1.6, 1.6, 1.7, 2.0]}, "seebeck_mass_in_electron_masses": {"300 K": [1.3, 1.3, 1.3, 1.4], "600 K": [1.3, 1.3, 1.3, 1.5], "900 K": [1.4, 1.4, 1.4, 1.5]}, "highest_power_factor_over_relaxation_time_1e10_W_per_m_K2_s": {"300 K": 4.4, "600 K": 12, "900 K": 22}, "doping_at_that_power_factor_per_cm3": {"300 K": 1e+20, "600 K": 4e+20, "900 K": 8e+20}, "seebeck_coefficient_at_that_power_factor_microvolt_per_K": {"300 K": 135, "600 K": 137, "900 K": 138}, "gap_of_these_bands_eV": 0.78}, "structure": {"origin_choice": 2, "cell": {"a": 10.423}, "sites": [["Bi", "16c", 0, 0, 0], ["Pt", "16d", 0.5, 0.5, 0.5], ["O", "8a", 0.125, 0.125, 0.125], ["O", "48f", 0.4183, 0.125, 0.125]], "relaxed_in": "r²SCAN", "starting_structure": "a calculated one from the Materials Project"}, "ground_state": {"method": "r²SCAN", "program": "dft", "energy_above_hull_meV_per_atom": 11, "magnetic_order": "none"}, "notes_on_the_results": {"notes": ["The undoped crystal's own electrons and holes change the coefficient by 10 μV/K or more up to 10¹⁸ per cm³ at 600 K and up to 10¹⁹ at 900 K, and the second set's often at heavier doping and lower temperature too. Those values hang on the gap, and on giving electrons and holes the same relaxation time. r²SCAN usually makes a gap too narrow. HSE06 gives these bands a gap of 1.83 eV.", "The bands have a gap of 0.78 eV, against a gap of 1.03 eV without spin–orbit coupling.", "Within 0.3 eV of their top, the valence bands have maxima at Γ (one valley).", "The undoped values hang on the gap, and the coefficient above all on the assumption that electrons and holes have the same relaxation time. At 300 K the gap is too wide for the sums to give them.", "The remaining notes are on the crystal's structure and ground state.", "In our tests on compounds of Rh, Ir, Pd, Pt or Au with oxygen or a halogen, so narrow a gap in r²SCAN was typically 45 to 65% narrower than HSE06's, which may itself be too wide."]}, "run_times": {"this_property": ["r²SCAN+SOC single point with band energies, 3 runs (22 atoms, 3×3×3 k-mesh): from 12 s (bands at 10 k-points) to 31 s (bands at 57 k-points) on 16 vCPUs (AMD EPYC), summing to 72 s.", "BoltzTraP2, band interpolation and Boltzmann transport (22 atoms, 11 bands, 63 irreducible k-points): 6 s on 4 vCPUs (AMD EPYC).", "BoltzTraP2, band interpolation and search for valleys (22 atoms, 11 bands, 63 irreducible k-points): 4 s on 4 vCPUs (AMD EPYC).", "Together these used 20 vCPU-minutes."]}}